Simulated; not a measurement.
{"formula": "CoNi2", "space_group": "Cmcm", "property": "magnetocrystalline anisotropy and orbital moments", "method": {"name": "r²SCAN with spin–orbit coupling, in the projected form, by second variation, summed by tetrahedra", "program": "dft", "known_error": "On 20 ferromagnetic metals in our tests, given their measured structures and orders, it had the measured easy direction for 16 and the anisotropy constant within a factor of two for 10, but another order can reverse its sign. r²SCAN has no unique form for spins that can tilt. On 60 random magnets with small cells, in the DFT code but with smearing, older PAW data and coarser k-meshes, the spin–orbit part in its multicollinear form, which we trust less, differed from the projected form's by a median of 21%, and had the other sign for 6. In the projected form, second variation came within 10% of self-consistent runs for 56 of the 58 of those that had both."}, "notes": ["The anisotropy field is 2K/M, the magnetic hardness is √(K/μ₀M²), and the bound on the energy product is for a coercivity as large as that field.", "The anisotropy is for 0 K, and includes the dipolar energy. We haven't tested the orbital moments against measurements.", "An element's sites are numbered as they come in the structure.", "The remaining notes are on the crystal's structure and ground state.", "r²SCAN puts the magnetic metals Cr, Fe and Co too low in energy beside many of their compounds, so one that has been made can seem unstable, most of all where that element is among its competing phases.", "r²SCAN can give a metal moments that are too large, or that the real one lacks, and can choose the wrong order."], "values": {"anisotropy_constant_MJ_per_m3": 0.51, "anisotropy_energy_meV_per_magnetic_atom": 0.034, "easy_axis": "a", "hard_axis": "c", "direction_is_clear_of_the_k_point_error": true, "anisotropy_field_T": 1.0, "magnetic_hardness_parameter": 0.64, "bound_on_the_energy_product_kJ_per_m3": 309, "spin_magnetisation_T": 1.25, "orbital_moments_μB": {"spins along a": {"Co": 0.085, "Ni1": 0.05, "Ni2": 0.05}, "spins along b": {"Co": 0.083, "Ni1": 0.039, "Ni2": 0.052}}}, "structure": {"cell": {"a": 3.552, "b": 10.348, "c": 3.459}, "sites": [["Co", "4c", 0, 0.0818, 0.25], ["Ni", "4c", 0, 0.4181, 0.25], ["Ni", "4c", 0, 0.7492, 0.25]], "relaxed_in": "r²SCAN", "starting_structure": "a calculated one from the Alexandria database"}, "ground_state": {"method": "r²SCAN", "program": "dft", "energy_above_hull_meV_per_atom": 14, "magnetic_order": "ferromagnetic"}, "notes_on_the_results": {"notes": ["Spin–orbit coupling is added to the collinear state by second variation. In r²SCAN the spin moments within atomic spheres are Co 2.04, Ni1 0.80, Ni2 0.82 μB. The magnetic atoms are taken to be those of Co, Ni1 and Ni2.", "The easiest direction is a. Spins along b cost 0.0338 meV per magnetic atom more, and along c, the hardest, 0.0528. The barrier between the first two is K = 0.51 MJ/m³, to within about 0.03 from the k-points and how they are summed.", "In meV per magnetic atom, the energy along b less that along a is made of +0.0385 from spin–orbit coupling in second variation with smearing, −0.0034 from removing the smearing and −0.0013 from the dipolar fields between the atoms (without a sample's shape). Half the change in each element's spin–orbit energy is Co −0.0299, Ni +0.0678. That splits what two elements cause together equally between them, and would add up to the first part if second order were exact.", "Orbital moments are means over a site's atoms, projected on orthogonalised (Löwdin) atomic orbitals, in second variation, and positive where parallel to the atom's spin.", "The dipolar part is summed over the spin density of the run without spin–orbit coupling. It leaves out each atom's field on itself, taking an atom to be all the points that lie nearest to it.", "In its projected form, r²SCAN sees the spin density only along the direction that is being tested, so a tilt of the spins away from that direction has no exchange field.", "The finest k-mesh has 5,184 points. The directions' energies are summed on it by tetrahedra, which have no smearing but converge more slowly with the k-mesh. The density, the spin and orbital moments and the elements' shares have a Gaussian smearing of 0.1 eV. The PAW data and the cutoff, of 561 eV, are the defaults of the DFT code.", "The remaining notes are on the crystal's structure and ground state.", "Another structure of this formula, one from Alexandria in space group Immm, lies 9 meV per atom below the crystal."]}, "run_times": {"this_property": ["r²SCAN single point (6 atoms, 648 k-points, spin-polarised): 25 s on 4 vCPUs (Intel Xeon).", "NumPy and SciPy, dipolar sum over the spin density: 3 s on 4 vCPUs (Intel Xeon).", "r²SCAN single point with force-theorem magnetic anisotropy, continued from the converged state (6 atoms, 648 k-points, 5,184-point k-mesh for the non-self-consistent bands, spin-polarised): 2.9 min on 4 vCPUs (Intel Xeon).", "Together these used 13 vCPU-minutes."]}}